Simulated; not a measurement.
{"formula": "Sr2AuZn3", "space_group": "Fmmm", "property": "optical response and colour of a metal", "method": {"name": "r²SCAN", "program": "dft", "known_error": "In our tests on 21 metals, its reflectance near 633 nm missed the measured one by 4 percentage points in the median, but by 19 to 28 in copper, TiN and AuAl₂, and in an earlier test by 38 in VN."}, "notes": ["The spectrum is that of independent particles, without local fields or spin–orbit coupling. The free electrons' damping isn't calculated, but taken as 0.1 eV. The transitions between bands are smeared by 0.1 eV, and their lifetimes, which would smooth peaks and dips, are left out.", "A reflectance is a flat surface's at normal incidence, and the colour is that of its mirror reflection in daylight. They and ε are means over polarisations. The film is free-standing and has that mean ε, and the sunlight is AM1.5G. The sphere is far smaller than the wavelength, and a value for a range is a mean over photon energy. The dip is the lowest clear local minimum from 390 to 750 nm, and its place is only rough.", "The lowest plasmon is taken as the first energy at which ε₁ rises through zero with an ε₂ under 2, or under 5 if that zero is sharp. The strongest peak of energy loss can lie far higher. Over 8 eV ε₁ often grazes zero, so the plasmon can be many eV wide, and another zero could have counted. Its energy hasn't been tested against measurement."], "structure": {"cell": {"a": 8.562, "b": 9.041, "c": 15.531}, "sites": [["Sr", "8f", 0.25, 0.25, 0.25], ["Sr", "8g", 0.243, 0, 0], ["Au", "8i", 0, 0, 0.1667], ["Zn", "8i", 0, 0, 0.3355], ["Zn", "16m", 0, 0.2463, 0.4173]], "relaxed_in": "r²SCAN", "starting_structure": "a calculated one from the Alexandria database"}, "values": {"unscreened_plasma_energy_of_free_electrons_eV": 5.07, "least_unscreened_plasma_energy_over_polarisations_eV": 4.35, "polarisation_of_plasmon_and_onset": "along c", "lowest_plasmon_eV": 9.31, "interband_onset_eV": null, "reflectance_percent": {"450 nm": 63, "550 nm": 63, "633 nm": 64, "650 nm": 67}, "permittivity_at_633_nm": {"ε1": -11, "ε2": 9.4}, "dip_in_reflectance": {"wavelength_nm": 590, "reflectance_percent": 60}, "interband_ε2": {"0.5 eV": 63, "0.75 eV": 26, "1 eV": 12, "1.25 eV": 15, "1.5 eV": 17, "2 eV": 8.9, "3 eV": 3.7, "5 eV": 4.0}, "plasmonic_quality_−ε1/ε2_at_633_nm": 1.2, "colour_CIELAB": {"L*": 83, "a*": 0, "b*": -1, "C*": 1}, "sunlight_absorbed_by_an_opaque_piece_percent": 28, "daylight_through_a_10_nm_film_percent": 43, "width_of_hyperbolic_range_eV": 0.0, "absorption_of_a_small_sphere_in_water_um2_per_um3": {"400 to 700 nm": 28, "700 to 1350 nm": 6.6}, "mean_interband_ε2_from_800_to_2500_nm": 23}, "ground_state": {"method": "r²SCAN", "program": "dft", "energy_above_hull_meV_per_atom": 14, "magnetic_order": "none"}, "notes_on_the_results": {"notes": ["The free electrons' plasma energy is 5.07 eV (4.3 along a, 5.3 along b and 5.4 along c). The plasmon is given for light polarised along c, where the crystal conducts best. That polarisation's ε₁ first rises through zero at 4.19 eV, but with an ε₂ of 2.6 that is too damped to count as a plasmon. With such a loss a zero counts only if its width is under a fifth of its energy, and this one's width is 3.32 eV. The lowest zero that is sharp, or has little loss, is the plasmon at 9.31 eV.", "Up to 8 eV, the mean ε₂ of the transitions between bands has local peaks of 17 at 1.4 eV and 4.0 at 5.0 eV. For light polarised along c, the ε₂ of the transitions between bands is already over 1 at 0.3 eV, the lowest energy that is looked at, so no onset is given. A clear window, in which it stays under 1 just above the plasmon, is looked for only where the plasmon lies under 5 eV.", "At 633 nm, by axis, ε is −2.0 + 3.2i along a, −15 + 12i along b and −15 + 13i along c. Depending on the polarisation, it reflects 44% along a, 75% along b and 74% along c, a contrast of 32 points by the unrounded values.", "Between 0.5 and 5 eV, a small sphere of it in water absorbs with its most prominent peak at 3.34 eV, where its cross-section for each volume is 166 μm² per μm³ and ε is −3.2 + 1.3i for the polarisation that absorbs most. The sphere's plasmon needs ε₁ near −3.5 and a small ε₂.", "From 4.62 eV to 6.78 eV, ε₁ is negative for one polarisation and positive for another, and that is the widest of several such stretches. But to count as hyperbolic it has to be larger in size than ε₂ in both, and no such range is 0.05 eV wide. Within that stretch it comes nearest at 5.36 eV, where ε is 1.3 + 4.2i along a, −0.70 + 3.7i along b and −0.91 + 3.6i along c."]}, "run_times": {"this_property": ["r²SCAN single point with independent-particle optics (12 atoms, 200 k-points, 100-point k-mesh for the optics, 180 bands, k·p interpolation between the k-points): 2.5 min on 4 vCPUs (AMD EPYC)."]}}